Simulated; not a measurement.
{"formula": "EuMnBi2", "space_group": "I4/mmm", "property": "altermagnetism and spin splitting", "method": {"name": "r²SCAN+rVV10", "program": "dft", "known_error": "Its classing of a given order agreed with a second analysis for all 137 antiferromagnets in our tests, so it is as sure as the calculated order and structure."}, "notes": ["These values belong to the calculated collinear order, which may well not be the real one, and another order would have others.", "In the calculated order, Mn spins are opposed in all of the Mn–Mn pairs at 3.20 Å and in none at 4.52 Å. In the calculated order, Eu spins are parallel out to 4.52 Å, and opposed in all of the Eu–Eu pairs at 5.09 Å and in none at 6.39 Å. The real crystal's pattern can be another.", "The values leave out spin–orbit coupling.", "The remaining notes are on the crystal's structure and ground state.", "r²SCAN can make the volume of a compound of divalent Eu 5% too small.", "r²SCAN+rVV10 can give a metal moments that are too large, or that the real one lacks, and can choose the wrong order."], "caution": "The crystal's structure or ground state is in some doubt; see the notes after the results.", "values": {"is_altermagnet": false, "largest_spin_moment_within_a_sphere_μB": 6.89}, "measured": ["Measured: ordered moment 6.4 μB (tetragonal layered, single crystal, for Eu, 1.4 K, high-field magnetisation)."], "structure": {"cell": {"a": 4.522, "c": 22.105}, "sites": [["Eu", "4e", 0, 0, 0.1152], ["Mn", "4d", 0, 0.5, 0.25], ["Bi", "4c", 0, 0.5, 0], ["Bi", "4e", 0, 0, 0.3285]], "relaxed_in": "r²SCAN+rVV10", "starting_structure": "a calculated one from the Materials Project"}, "ground_state": {"method": "r²SCAN+rVV10", "program": "dft", "energy_above_hull_meV_per_atom": 5, "magnetic_order": "antiferromagnetic", "kind_of_order_is_decided_in_this_method": false}, "notes_on_the_results": {"notes": ["It isn't an altermagnet, since an inversion takes one spin's atoms to the other's, which makes the two spins' bands the same at every k-point. None of the orders that were searched is one.", "The remaining notes are on the crystal's structure and ground state.", "The crystal lies 5 meV per atom above another structure of this formula, one built by analogy in space group P4/nmm.", "The magnetic order is undecided, since the lowest states are too close to rank with confidence.", "In its magnetic order, a distortion strains the crystal by up to 0.6% and shifts atoms by up to 0.02 Å, which is averaged out in the structure that is given.", "r²SCAN puts europium's filled 4f states too high, which often closes a gap. In that functional the crystal's electrons nearly fill whole bands, so the real one may well be a semiconductor.", "Spin–orbit coupling takes the ground state's density of states at the Fermi level from 0.21 to 0.15 per eV per atom."]}}